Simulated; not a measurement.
{"formula": "Ni0.75Cu0.25Nb2O6", "space_group": "Pbcn", "property": "random alloy", "of": {"alloy": "Ni1-xCuxNb2O6", "x": 0.25}, "method": {"name": "r²SCAN+U (U = 2.4 eV on Ni) on a special quasirandom cell of 108 atoms, at 0 K and without the entropy of mixing; the gap is HSE06's without spin–orbit coupling, from that cell's highest filled level to its lowest empty one", "program": "The DFT code, and icet 4.0 for the arrangement", "known_error": "In our tests on 44 magnetic insulators of 3d metals, HSE06 missed the measured gap, mostly an edge of absorption, by 0.7 eV on average, and was usually too wide."}, "notes": ["The gap is that of one small arrangement, whose outermost levels may lie on a few atoms, so it can differ in a larger cell.", "In our tests two codes' mixing energies differed by up to 1.3 meV per atom, which here would be 0.06 eV in the interaction parameter.", "r²SCAN+U can choose the wrong magnetic order for an end member, or give one to a crystal that really has none.", "The cell holds only 3 Cu atoms, so it is a rough stand-in for a random alloy.", "The distances are means over each shared site's 6 nearest atoms.", "The formation energy is relative to fcc Cu, Ni's fitted energy, bcc Nb and O₂'s fitted energy.", "r²SCAN binds monovalent Cu in oxides too weakly against divalent Cu and the metal, by about 0.1 eV for each Cu atom in our test against measurement. So it makes Cu₂O unstable against CuO and Cu, though the real one is stable."], "values": {"band_gap_eV": 3.47, "mixing_energy_meV_per_atom": 1.4, "interaction_parameter_eV_per_shared_site": 0.067, "formation_energy_eV_per_atom": -2.614, "net_spin_moment_μB_per_atom": 0.19, "mean_sizes_of_spin_moments_in_atomic_spheres_μB": {"Cu": 0.71, "Ni": 1.7}, "density_g_per_cm3": 5.62, "volume_Å3_per_atom": 11.22, "volume_above_vegards_law_percent": -0.1, "mean_nearest_neighbour_distances_Å": {"Ni–O": 2.07, "Cu–O": 2.07}}, "structure": {"cell": {"a": 14.1, "b": 5.717, "c": 5.013}, "sites": [[{"Ni": 0.75, "Cu": 0.25}, "4c", 0, 0.1549, 0.25], ["Nb", "8d", 0.1591, 0.318, 0.7504], ["O", "8d", 0.0782, 0.1189, 0.9178], ["O", "8d", 0.095, 0.3926, 0.4263], ["O", "8d", 0.2445, 0.3773, 0.0811]], "relaxed_in": "r²SCAN+U", "starting_structure": "one between the relaxed NiNb2O6 and CuNb2O6, both begun in the structure of NiNb2O6, which is a measured one from the Crystallography Open Database"}, "ground_state": {"method": "r²SCAN+U", "program": "dft", "energy_above_hull_meV_per_atom": 3}, "notes_on_the_results": {"notes": ["By a learned potential, CuNb2O6 would distort in this structure and gain 9 meV per atom. Its energy and volume leave that out, while the alloy's cell was free to distort, so the mixing energy may be too low, and the departure from Vegard's law may be the distortion's.", "The cell's spins were started in the ferromagnetic order that was found for NiNb2O6, but any on Cu as they lie in CuNb2O6. No other start was tried, so a lower state may exist, and a real alloy's spins may be disordered. The mixing energy is taken from each end member's own lowest state, which for CuNb2O6 is ferromagnetic.", "The structure is the supercell's average, in NiNb2O6's symmetry, and the atoms lie up to 0.14 Å from its sites. A learned potential took the relaxation's first steps, and DFT finished it."]}, "run_times": {"this_property": ["The learned potential PET-OMat, first guess at the structure, which DFT may not use (36 atoms): 10 s on 4 vCPUs (AMD EPYC).", "r²SCAN+U single point, 5 runs (36 atoms, 24 k-points): from 15 s (light settings) to 40 s (spin-polarised, light settings) on 4 vCPUs (AMD EPYC), summing to 2.5 min.", "r²SCAN+U single point, 14 runs (spin-polarised): from 11 s (36 atoms, 24 k-points, light settings) to 77 s (36 atoms, 100 k-points) on 16 vCPUs, summing to 7.5 min.", "r²SCAN+U relaxation (36 atoms, 24 k-points, spin-polarised, 6 steps): 28 s on 16 vCPUs (Intel Xeon).", "r²SCAN+U single point with band energies (36 atoms, 100 k-points, bands at 49 k-points, spin-polarised): 2.1 min on 16 vCPUs (AMD EPYC).", "r²SCAN+U single point with band energies (36 atoms, 100 k-points, bands at 18 k-points, spin-polarised): 4 s on one H100 GPU.", "The learned potential PET-MAD, first guess at the structure, which DFT may not use (36 atoms): 11 s on 4 vCPUs (Intel Xeon).", "r²SCAN single point, 2 runs (36 atoms): 47 s (50 k-points, light settings) and 68 s (24 k-points, spin-polarised) on 4 vCPUs (Intel Xeon).", "r²SCAN single point, 19 runs (spin-polarised): from 8 s (36 atoms, 48 k-points, light settings) to 92 s (72 atoms, 30 k-points, light settings) on 16 vCPUs, summing to 14 min.", "r²SCAN relaxation (36 atoms, 50 k-points, spin-polarised, 7 steps): 21 s on 16 vCPUs (AMD EPYC).", "r²SCAN single point with band energies, 2 runs (36 atoms, 100 k-points, spin-polarised): 33 s (bands at 86 k-points) and 48 s (bands at 11 k-points) on 16 vCPUs.", "The learned potential PET-OMat, relaxations of the shaken end members, with the choice of their supercell (108 atoms): 94 s on 4 vCPUs (Intel Xeon).", "icet and the learned potential PET-OMat, search for a special quasirandom structure, and its relaxation to start DFT from (108 atoms): 59 s on 4 vCPUs (Intel Xeon).", "r²SCAN+U relaxation (108 atoms, 24 k-points, spin-polarised, 8 steps): 15 min on 16 vCPUs (Intel Xeon).", "r²SCAN+U single point (108 atoms, 40 k-points, spin-polarised): 11 min on 16 vCPUs (Intel Xeon).", "r²SCAN+U single point with band energies, 3 runs (108 atoms, 40 k-points, spin-polarised): from 13 min (bands at 55 k-points) to 15 min (bands at 54 k-points) on 16 vCPUs (Intel Xeon), summing to 42 min.", "HSE06 single point with band energies (108 atoms, 4 k-points, bands at 1 k-point, spin-polarised): 6.3 min on 32 vCPUs (Intel Xeon).", "Together these used 29 vCPU-hours and 4 s of an H100.", "Its runs, timed or not, include those on its pure end members."]}}